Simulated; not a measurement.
{"formula": "Zr2TiPd4As4", "space_group": "Pm", "property": "electric field gradients and quadrupole couplings", "method": {"name": "r²SCAN", "program": "dft", "known_error": "In our tests on 74 crystals, 83 quadrupole couplings of various elements lay typically 10% from the measured ones, and within 25% four times in five, though small ones can be far off."}, "notes": ["The gradients are for atoms at rest. Vzz is the tensor's principal value of largest size. A coupling is the size of eQVzz/h, for the isotope's tabulated quadrupole moment Q (Stone, IAEA, INDC(NDS)-0833, 2021). A site's number counts its element's sites in the structure's order."], "caution": "Some of these results are doubtful; see the notes after them.", "structure": {"cell": {"a": 6.617, "b": 3.879, "c": 7.631, "beta": 90.72}, "sites": [["Zr", "1a", 0, 0, 0], ["Zr", "1a", 0.498, 0, 0.1384], ["Ti", "1b", 0.5742, 0.5, 0.5124], ["Pd", "1a", 0.4096, 0, 0.7595], ["Pd", "1a", 0.8961, 0, 0.3858], ["Pd", "1b", 0.1875, 0.5, 0.2659], ["Pd", "1b", 0.678, 0.5, 0.8821], ["As", "1a", 0.3018, 0, 0.4517], ["As", "1a", 0.804, 0, 0.6932], ["As", "1b", 0.2752, 0.5, 0.939], ["As", "1b", 0.7842, 0.5, 0.2039]], "relaxed_in": "r²SCAN", "starting_structure": "a calculated one from the Open Quantum Materials Database"}, "values": {"sites": {"Zr1": {"Vzz_1e21_V_per_m2": -2.99, "asymmetry": 0.02, "isotope": "91Zr", "quadrupole_coupling_size_MHz": 12.7, "highest_NQR_line_MHz": 3.82}, "Zr2": {"Vzz_1e21_V_per_m2": -2.77, "asymmetry": 0.02, "isotope": "91Zr", "quadrupole_coupling_size_MHz": 11.8, "highest_NQR_line_MHz": 3.54}, "Ti": {"Vzz_1e21_V_per_m2": 2.73, "asymmetry": 0.84, "isotope": "49Ti", "quadrupole_coupling_size_MHz": 16.3, "highest_NQR_line_MHz": 3.23}, "Pd1": {"Vzz_1e21_V_per_m2": null}, "Pd2": {"Vzz_1e21_V_per_m2": null}, "Pd3": {"Vzz_1e21_V_per_m2": null}, "Pd4": {"Vzz_1e21_V_per_m2": null}, "As1": {"Vzz_1e21_V_per_m2": -4.23, "asymmetry": 0.93, "Vzz_axis": "at 32° to its shortest bond (to Pd)", "isotope": "75As", "quadrupole_coupling_size_MHz": 31.8, "highest_NQR_line_MHz": 18.1}, "As2": {"Vzz_1e21_V_per_m2": -14.8, "asymmetry": 0.55, "Vzz_axis": "towards a neighbouring Zr", "isotope": "75As", "quadrupole_coupling_size_MHz": 112, "highest_NQR_line_MHz": 58.5}, "As3": {"Vzz_1e21_V_per_m2": 12.1, "asymmetry": 0.04, "Vzz_axis": "towards a neighbouring Pd", "isotope": "75As", "quadrupole_coupling_size_MHz": 90.7, "highest_NQR_line_MHz": 45.3}, "As4": {"Vzz_1e21_V_per_m2": 6.42, "asymmetry": 0.24, "Vzz_axis": "towards a neighbouring Pd", "isotope": "75As", "quadrupole_coupling_size_MHz": 48.2, "highest_NQR_line_MHz": 24.4}}}, "ground_state": {"method": "r²SCAN", "program": "dft", "energy_above_hull_meV_per_atom": 18, "magnetic_order": "none"}, "notes_on_the_results": {"notes": ["In 10²¹ V/m², Vzz comes out as −3.7 (asymmetry 0.06) at Pd1, −3.34 (asymmetry 0.31) at Pd2, −1.27 (asymmetry 0.70) at Pd3 and +3.7 (asymmetry 0.22) at Pd4. That isn't given as a value, since it's what is left of large parts that cancel, on which our codes have disagreed.", "By Löwdin's projections, As2's p orbital along the axis of Vzz holds 1.35 electrons, and the two across it 1.21 each on average; As3's p orbital along the axis of Vzz holds 1.20 electrons, and the two across it 1.31 each on average; As4's p orbital along the axis of Vzz holds 1.27 electrons, and the two across it 1.30 each on average. These counts move charge from anions to cations, so they compare only between sites with like neighbours, and to about 0.03 electron. In our tests an imbalance of under 0.2 electron followed the gradient poorly.", "At Zr1, Zr2 and Ti, a coarser mesh of k-points may change the gradient by up to a quarter, or by 0.04 × 10²¹ V/m² where it is small.", "Where the asymmetry is near 1, Vzz's sign and axis say little."]}, "run_times": {"this_property": ["r²SCAN single point with electric field gradients, 2 runs (11 atoms): 24 s (450 k-points) and 46 s (924 k-points) on 16 vCPUs (AMD EPYC).", "r²SCAN single point (11 atoms, 450 k-points): 35 s on 16 vCPUs (AMD EPYC).", "Together these used 28 vCPU-minutes."]}}